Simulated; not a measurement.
{"formula": "SiSeS", "space_group": "P2_1/c", "property": "spin–orbit splittings at the band edges", "method": {"name": "r²SCAN with spin–orbit coupling", "program": "dft", "known_error": "In our tests on 11 semiconductors with no atom heavier than tellurium, r²SCAN's split-off energies were typically 5% under the measured ones (in Carrier and Wei, arXiv:cond-mat/0403409), while its gaps are usually too narrow, and its spin splittings have had only one test against measurement (Sakano et al., arXiv:1205.3005)."}, "notes": ["The bands, and so the gap, were made self-consistent with spin–orbit coupling, with no atom moved.", "The crystal has an inversion, which with time reversal keeps every level twofold, so no band's spins are split.", "Coordinates of k are in the reciprocal axes of the conventional cell.", "The remaining notes are on the crystal's structure and ground state.", "The gap in r²SCAN+rVV10 is typically 20 to 30% too narrow, by our tests."], "structure": {"cell": {"a": 6.657, "b": 7.685, "c": 6.173, "beta": 108.12}, "sites": [["Si", "4e", 0.1267, 0.1316, 0.1242], ["Se", "4e", 0.2684, 0.129, 0.5122], ["S", "4e", 0.2099, 0.6148, 0.5143]], "relaxed_in": "r²SCAN+rVV10", "starting_structure": "a calculated one, made by putting other elements into a structure from the Materials Project or the Crystallography Open Database and relaxing it with the learned potential PET-OMat"}, "values": {"r²SCAN_gap_without_the_coupling_eV": 3.11, "r²SCAN_gap_with_the_coupling_eV": 3.1, "valence_top_at": "near k = (0.27, 0.38, 0.42)", "conduction_bottom_at": "Γ", "valence_spin_splitting_meV": 0, "valence_spin_splitting_coefficient_α_eV_Å": 0, "conduction_spin_splitting_meV": 0, "conduction_spin_splitting_coefficient_α_eV_Å": 0}, "ground_state": {"method": "r²SCAN+rVV10", "program": "dft", "energy_above_hull_meV_per_atom": 5, "magnetic_order": "none"}, "notes_on_the_results": {"notes": ["Without the coupling, neither edge is a threefold level that lies clear of the other bands, so no split-off energy is given."]}, "run_times": {"this_property": ["r²SCAN single point, 2 runs (12 atoms): 4 s (36 k-points) and 11 s (144 k-points) on 4 vCPUs (AMD EPYC).", "r²SCAN single point with band energies (12 atoms, 36 k-points, bands at 99 k-points): 10 s on 16 vCPUs (Intel Xeon).", "r²SCAN single point with band energies, 2 runs (12 atoms, 36 k-points): 9 s (bands at 15 k-points) and 15 s (bands at 47 k-points) on 4 vCPUs.", "r²SCAN+SOC single point with band energies (12 atoms, 36 k-points, with a search for the band edges over many further k-points): 11 s on 16 vCPUs (AMD EPYC).", "Together these used 8.2 vCPU-minutes."]}}